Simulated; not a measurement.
{"formula": "NaPbCu2Br6", "space_group": "C2/c", "property": "altermagnetism and spin splitting", "method": {"name": "r²SCAN+U+rVV10 (U = 3 eV on Cu)", "program": "dft", "known_error": "Its classing of a given order agreed with a second analysis for all 137 antiferromagnets in our tests, so it is as sure as the calculated order and structure."}, "notes": ["These values belong to the calculated collinear order, which may well not be the real one, and another order would have others.", "The values leave out spin–orbit coupling.", "The remaining notes are on the crystal's structure and ground state.", "r²SCAN+U+rVV10 can choose the wrong magnetic order, or give one to a crystal that really has none."], "caution": "The crystal's structure or ground state is in some doubt; see the notes after the results.", "structure": {"cell": {"a": 13.448, "b": 12.008, "c": 7.358, "beta": 101.23}, "sites": [["Na", "4e", 0, 0.2126, 0.25], ["Pb", "4e", 0, 0.6021, 0.25], ["Cu", "8f", 0.1853, 0.0801, 0.7994], ["Br", "8f", 0.1324, 0.2382, 0.6097], ["Br", "8f", 0.1228, 0.4033, 0.1404], ["Br", "8f", 0.1412, 0.0746, 0.0975]], "relaxed_in": "r²SCAN+U+rVV10 (U = 3 eV on Cu)", "starting_structure": "a calculated one from the Alexandria database"}, "values": {"is_altermagnet": false, "largest_spin_moment_within_a_sphere_μB": 0.27, "best_other_order_less_best_altermagnet_meV_per_magnetic_atom": -49}, "ground_state": {"method": "r²SCAN+U+rVV10", "program": "dft", "energy_above_hull_meV_per_atom": 63, "magnetic_order": "antiferromagnetic", "kind_of_order_is_decided_in_this_method": false}, "notes_on_the_results": {"notes": ["In the calculated order, spins are parallel out to 4.15 Å, and opposed in all of the Cu–Cu pairs at 4.89 Å and in all at 5.14 Å. The real crystal's pattern can be another.", "It isn't an altermagnet, since an inversion takes one spin's atoms to the other's, which makes the two spins' bands the same at every k-point. Of the orders that were searched, the best altermagnet lies 49 meV per Cu higher. That compares the best order of each sort on the structure and k-points of the search's rougher runs, and so leaves out what each gains by relaxing.", "The remaining notes are on the crystal's structure and ground state.", "The crystal's relaxation moved far from the starting structure.", "The magnetic order is undecided, since the lowest states are too close to rank with confidence.", "The crystal comes out as a metal with its U, which suits insulators: a U favours moments, and an order of charges or orbitals that would open a gap can be missed."]}}